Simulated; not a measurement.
{"fragment": "CO", "formula": "CO", "face": "Ni(111)", "about": "Part of a network of reactions for the thermal atomic layer deposition of Ni on itself. The slab was cut from the crystal at rev-vdW-DF2's lattice (a = 3.497 Å), and is 6.1 Å thick, with its lowest 50% of atoms held. It's a magnet in rev-vdW-DF2, with up to 0.7 μB on an atom, and the learned potentials that proposed its structures take no spin. In rev-vdW-DF2's tests of this slab with Cl, CO and an adatom, a finer k-mesh than the energies' moved an energy of adsorption by up to 0.01 eV (0.8%), a wider cell (where the site was the same) by 0.007 eV (0.4%), and more held layers by 0.01 eV (0.6%), where the percentages are of those energies' mean size. r²SCAN+rVV10 makes the clean slab a stronger magnet than rev-vdW-DF2 does (0.81 μB an atom against 0.65), and can stand apart on it: counted from CH₄ and H₂, it puts a C atom 0.48 eV higher, against at most 0.13 on the pure metals without spin.", "method": "Plane-wave PAW DFT. rev-vdW-DF2 made the structures and vibrations, from starts that learned potentials proposed, and r²SCAN+rVV10, optB88-vdW and RPBE are single points on those structures. optB88-vdW is close kin to rev-vdW-DF2, so their agreement shows little, and RPBE has no dispersion, so it binds large fragments too weakly. A star marks what is adsorbed. Each fragment is alone in its cell on a clean face, where a film that grows is crowded and rough. Energies are electronic, with no zero-point energy unless they say so. The slab is Ni64, with its lowest 32 atoms held, in a cell of 0.85 nm² by 22.5 Å, with a dipole correction. Its k-mesh is 2×2 shifted for structures and 3×3 shifted for energies, which are extrapolated from a Gaussian smearing of 0.2 eV. Each energy had a search for lower electronic states. rev-vdW-DF2's also tested for a magnet, and the other methods have spin only where it found one. Free molecules and solids were relaxed in rev-vdW-DF2 too, in cells and meshes of their own, and each method has one cutoff for them and the slab. Atoms count as bonded within 1.22 times the sum of their covalent radii plus 0.1 Å, and hollows of different stacking aren't told apart. Wavenumbers are with the slab held still, so by the reduced mass the stretch of a bond to one of its atoms is too low, by up to about half where that atom is much the lighter.", "search": "The learned potential PET-MAD relaxed 40 starts, which were made by docking it at random sites. It then tried 16 changes to the lowest. Another learned potential relaxed 48 more starts. DFT relaxed 3 of the proposed structures.", "known_errors": ["Against 9 binding energies of H, O and small molecules on Ru, Rh and Ir, derived from measurements, the mean absolute error was 0.33 eV (29% of the mean size) in rev-vdW-DF2, 0.49 (43%) in r²SCAN+rVV10, 0.33 (29%) in optB88-vdW and 0.29 (25%) in RPBE. In rev-vdW-DF2, all of them were too strong. RPBE's error is mostly that of NH₃ and two alkanes, which it binds too weakly or not at all. In rev-vdW-DF2, 7 differences between them of over 0.2 eV (0.61 on average) were 25% off, and 100% had the right sign. So rev-vdW-DF2 missed our pass mark (0.2 eV and 25%, with differences under 50% off and 85% right in sign). Trends between faces are barely tested. No measured case had a halogen, a precursor or a large ligand, or was on Mo or a compound.", "A random 75 early fragments were searched again, about three times as hard and from another seed. In rev-vdW-DF2 that found a state over 0.1 eV lower (3% of a mean formation energy) in 6 of them, by at most 0.8 eV. The larger ones among them had had about 50 to 65 starts on PET-MAD, where later ones have 112."], "adsorption_energy_eV": {"reaction": "CO(g) → CO*", "rev-vdW-DF2": -2.01, "r²SCAN+rVV10": -2.03, "optB88-vdW": -1.93, "RPBE": -1.48, "range": "0.55 eV, 30% of their mean size (0.10 eV without RPBE)", "signs": "agree"}, "formation_energy_eV": {"reaction": "CH4(g) + H2O(g) → CO* + 3 H2(g)", "rev-vdW-DF2": 0.75, "r²SCAN+rVV10": 1.04, "optB88-vdW": 0.7, "RPBE": 1.24, "range": "0.54 eV, 58% of their mean size (0.34 eV without RPBE)", "signs": "agree"}, "desorption": {"about": "Whole, by detailed balance with an ideal gas, assuming that every collision sticks with no barrier, on 15 sites a nm². It may react sooner. The adsorbate's atoms vibrate harmonically on a rigid slab, with imaginary modes and those under 50 cm⁻¹ raised to that, which understates the entropy of what is loosely bound.", "°C": [200, 300, 400], "rev-vdW-DF2_zero_point_change_on_adsorbing_eV": 0.05, "free_energy_of_adsorption_at_10_Pa_eV": {"rev-vdW-DF2": [-0.83, -0.6, -0.36], "r²SCAN+rVV10": [-0.86, -0.62, -0.39], "optB88-vdW": [-0.76, -0.52, -0.29], "RPBE": [-0.3, -0.07, 0.17]}, "log10_rate_constant_per_s": {"rev-vdW-DF2": [-4.7, -1.1, 1.4], "r²SCAN+rVV10": [-4.9, -1.3, 1.2], "optB88-vdW": [-3.9, -0.4, 2.0], "RPBE": [1.0, 3.6, 5.4], "range": [5.9, 4.9, 4.2], "range_without_RPBE": [1.0, 0.9, 0.8]}}, "in_rev-vdW-DF2": {"bonded": "C to 3 Ni", "bonds_to_the_slab_Å": {"C1–Ni(s)": [1.94, 1.94, 1.94]}, "own_bonds_Å": {"C1–O2": 1.19}, "bader_charge_e": -0.38, "bader_charges_e": {"C1": 0.65, "O2": -1.03}, "work_function_eV": {"clean": 5.33, "with_it": 5.69}, "d_band_centre_of_the_bonded_atoms_when_clean_eV": -1.46, "moment_of_the_cell_μB": {"clean": 41.45, "with_it": 40.31}, "largest_move_of_a_slab_atom_Å": 0.07, "wavenumbers_cm-1": "143 146 284 286 345 1764", "structure_Å": "C1 0.00 0.00 1.38; O2 0.00 0.00 2.56; Ni(s) -1.24 -0.72 0.06; Ni(s) 1.24 -0.72 0.06; Ni(s) 0.00 1.43 0.06"}, "run_times": ["a search for a fragment's poses with the learned potential PET-MAD (66 atoms): 115 s on 16 vCPUs (AMD EPYC).", "relaxations with a learned potential, and not DFT (66 atoms): 9 s on one shared H100.", "rev-vdW-DF2 relaxation of a slab, 4 runs (64 to 66 atoms): 78 to 141 s each on 16 vCPUs (AMD EPYC).", "rev-vdW-DF2 single point on a slab, with a search for lower electronic states, 3 runs (64 to 66 atoms): 145 to 168 s each on 16 vCPUs (AMD EPYC, Intel Xeon).", "r²SCAN+rVV10 single point on a slab, with a search for lower electronic states, 2 runs (64 to 66 atoms): 439 to 550 s each on 16 vCPUs (AMD EPYC, Intel Xeon).", "optB88-vdW single point on a slab, with a search for lower electronic states, 2 runs (64 to 66 atoms): 158 to 168 s each on 16 vCPUs (AMD EPYC).", "RPBE single point on a slab, with a search for lower electronic states, 2 runs (64 to 66 atoms): 136 to 316 s each on 16 vCPUs (AMD EPYC, Intel Xeon).", "rev-vdW-DF2 force constants of an adsorbate by finite differences in the DFT code (66 atoms): 813 s on 16 vCPUs (Intel Xeon)."]}